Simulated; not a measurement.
{"material": "amorphous SiO₂/largely crystalline HfO₂ with an oxide layer of 75% La and 25% Ga", "family": "dipole layers between amorphous silica and largely crystalline hafnia", "design": {"dopant": "La", "codopant": "Ga", "share": 25}, "added_cations_1e14_per_cm2": {"Ga": 1.81, "La": 5.44}, "method": "Learned potentials made this structure. NEP89 quenched the two films, and PET-MAD relaxed them, and then, with every mass set to 25 u, melted the middle of the stack at 5000 K, held it at 3200 K for 4.5 ps, cooled it to 1400 K in 9 ps and then to 100 K, and relaxed it. r²SCAN at 500 eV (PAW, Γ point, dipole correction) then relaxed it for up to 12 steps, towards 0.12 eV/Å. Atoms tagged 0 stayed where the potentials put them, and those tagged 2 moved as one body. The undoped stacks' and crystalline oxides' values were calculated beforehand in the DFT code, with the same PAW files. A threshold shift is the vacuum step of a blank, which is the same stack with a layer of HfO₂, less this stack's.", "check_against_measurements": "This method missed its check: for six elements, differences between mean shifts were 0.32 V off, where 0.25 was allowed and predicting no change gives 0.44. That supports a large change's direction, and not its size. The other quantities are unchecked. No measured shift was compared for Ga.", "limits": "There is no silicon channel, gate metal or fixed charge, and the layer was put at the interface by hand. The potentials have no explicit long-range electrostatics. PET-MAD's energies favour large dipoles more than r²SCAN's do, so it probably exaggerates differences between layers. The slab's free faces can set its gap. The melt's height is fixed by an assumed volume for each oxide, which the added thickness mostly repeats.", "note": "This is one small glass. Its step scatters from glass to glass by 0.6 to 1.2 V, depending on the layer, so only the mean of many is a prediction. A state's shares are as the DFT code divides it among the atoms, and another division would give other shares.", "zero_of_the_shifts": "The blank only adds HfO₂ to HfO₂, which should shift nothing, yet its vacuum step lies 0.26 ± 0.05 V from that of the stack with no layer, for an unknown cause. So the zero of these shifts is unsure by about that much, and those from the blank were mostly more negative than the measured ones.", "threshold_shift_of_all_cells_V": {"mean": -0.557, "standard_error": 0.062, "cells": 128, "mean_from_the_stack_with_no_layer": -0.292}, "r2SCAN": {"vacuum_step_hafnia_less_silica_eV": -1.812, "slab_gap_eV": 3.602, "highest_filled_state_shares": {"Si": 0.02, "O": 0.92, "Hf": 0.01, "La": 0.05, "Ga": 0.0}, "lowest_empty_state_shares": {"Si": 0.0, "O": 0.47, "Hf": 0.53, "La": 0.0, "Ga": 0.0}, "threshold_shift_V": -0.04, "largest_force_left_eV_per_angstrom": 0.087, "dopants": {"Ga": {"effective_coordination_number": 4.38, "oxygen_bond_angstrom": 1.879, "share_of_its_oxygens_on_Si": 0.62, "share_of_its_oxygens_on_Hf": 0.38}, "La": {"effective_coordination_number": 5.84, "oxygen_bond_angstrom": 2.452, "share_of_its_oxygens_on_Si": 0.57, "share_of_its_oxygens_on_Hf": 0.46}}, "Si_O_Si_bridges": 38, "oxygens_on_one_Si": 20, "O_O_bonds": 0}, "structure_from_the_learned_potentials": {"cell_angstrom": [10.5, 10.5, 29.0], "elements": "Si Si Si O O O O O Si O O O O O O O O O Si O Si O O O Si O O O O O Si O Si O O Si Si O Si Si Si O O O Si O O O Si O O Si O Si Si O O O O O O O O Si O O O Si Si O Si Si Hf O O Hf Hf O Hf O O O O O O Hf O Hf O Hf Hf O O Hf Hf O O O O Hf O O Hf O O O O Hf Hf Hf O Hf O O O O O Hf O O O O O Hf O Hf Hf O Hf O O O Hf O Hf O O O O O Hf O O O La O O O O O Ga La O O O O La O Ga O La La La O", "tags": "10100011001001011011010010101011010110001111011001101101000110010101100012212221222112122222121212221112112111221111212111212122111122222121112111111111111111111111", "positions_angstrom": [[4.832, 6.617, 10.97], [5.356, 6.507, 5.765], [5.572, 1.464, 9.106], [4.18, 5.397, 5.604], [1.628, 4.806, 5.532], [1.114, 8.47, 7.699], [4.512, 1.835, 10.309], [2.59, 2.173, 12.023], [8.049, 5.33, 5.977], [6.78, 2.412, 8.43], [0.359, 0.139, 12.35], [6.089, 2.103, 5.913], [2.906, 4.525, 7.828], [9.943, 1.432, 10.27], [0.042, 10.028, 5.9], [9.727, 5.238, 14.858], [5.932, 5.964, 11.972], [6.75, 5.894, 5.172], [2.841, 5.619, 9.059], [6.309, 8.89, 11.837], [1.043, 8.726, 6.107], [5.335, 7.642, 9.809], [2.514, 9.02, 5.548], [9.442, 9.755, 8.233], [0.71, 1.851, 9.34], [4.476, 9.098, 7.451], [1.399, 8.32, 12.687], [7.927, 3.803, 6.485], [5.188, 5.905, 17.806], [8.487, 1.21, 6.682], [1.96, 2.492, 15.484], [2.082, 1.055, 9.639], [0.017, 8.71, 8.857], [2.047, 6.275, 13.987], [3.513, 2.834, 5.891], [1.382, 9.615, 11.626], [9.588, 1.009, 11.784], [0.571, 7.324, 5.446], [4.574, 1.642, 6.264], [4.758, 7.742, 8.285], [3.115, 1.202, 10.892], [0.755, 9.121, 10.233], [6.364, 0.231, 9.831], [8.316, 0.037, 11.679], [0.358, 5.767, 5.885], [1.007, 3.36, 9.793], [3.719, 7.208, 12.045], [5.62, 6.753, 7.348], [9.351, 6.058, 8.411], [1.57, 5.782, 10.054], [9.034, 4.96, 9.53], [4.083, 9.208, 5.87], [4.051, 5.35, 10.223], [2.757, 7.579, 13.308], [9.804, 0.37, 7.104], [9.654, 7.413, 9.218], [4.896, 7.964, 5.146], [0.142, 5.61, 7.506], [4.504, 1.344, 7.869], [10.477, 4.946, 12.347], [7.071, 4.25, 13.701], [0.369, 1.413, 7.809], [4.37, 0.25, 5.446], [5.73, 5.058, 13.345], [9.456, 5.36, 5.15], [3.507, 8.385, 14.473], [3.315, 7.041, 8.451], [3.198, 7.668, 18.878], [6.694, 10.388, 11.426], [8.207, 6.273, 7.297], [3.06, 4.377, 6.205], [7.349, 2.369, 6.894], [8.145, 10.209, 19.611], [9.982, 5.151, 23.798], [6.486, 7.958, 23.853], [8.249, 5.106, 19.617], [1.236, 9.109, 23.422], [9.984, 10.401, 23.799], [8.233, 3.859, 23.427], [4.391, 4.189, 13.422], [1.234, 7.64, 22.032], [1.233, 5.115, 21.84], [2.983, 5.152, 23.794], [6.597, 3.088, 16.592], [8.435, 7.62, 14.09], [2.984, 1.276, 22.324], [4.681, 0.881, 18.078], [8.236, 9.108, 23.427], [6.481, 2.709, 23.854], [6.483, 1.272, 22.329], [1.234, 3.86, 23.422], [8.232, 2.388, 22.04], [6.339, 1.037, 20.18], [2.985, 6.526, 22.324], [9.569, 1.976, 17.071], [4.742, 10.365, 21.841], [8.039, 1.228, 18.237], [2.985, 7.962, 23.849], [4.74, 5.116, 21.842], [4.734, 3.859, 23.424], [6.691, 3.807, 19.636], [7.393, 10.186, 14.998], [1.127, 10.331, 19.788], [8.235, 7.638, 22.038], [8.051, 6.18, 18.011], [1.009, 2.509, 16.859], [8.233, 5.112, 21.844], [6.572, 7.635, 18.26], [0.406, 3.696, 20.155], [6.221, 2.284, 18.36], [4.737, 7.64, 22.036], [9.982, 1.273, 22.327], [3.352, 6.414, 19.947], [6.863, 7.736, 16.243], [9.44, 3.619, 18.71], [6.513, 6.354, 20.138], [8.233, 10.363, 21.844], [8.622, 8.995, 15.956], [6.484, 5.15, 23.801], [9.954, 9.371, 19.781], [0.013, 8.067, 15.477], [2.486, 7.3, 17.479], [1.232, 10.365, 21.84], [10.223, 6.847, 13.923], [9.987, 7.961, 23.85], [4.703, 10.173, 19.722], [4.738, 9.109, 23.425], [1.232, 2.388, 22.033], [2.882, 2.147, 18.164], [10.344, 1.543, 20.191], [1.958, 3.634, 19.138], [2.306, 0.981, 15.128], [6.486, 6.523, 22.328], [4.735, 2.39, 22.034], [9.983, 6.524, 22.326], [6.485, 10.399, 23.803], [2.986, 10.402, 23.792], [9.04, 2.808, 15.4], [2.982, 2.712, 23.848], [4.439, 3.341, 18.744], [4.94, 5.046, 19.629], [3.007, 1.092, 20.184], [9.984, 2.711, 23.851], [10.062, 5.629, 20.261], [6.026, 8.48, 13.969], [9.893, 0.1, 16.424], [6.502, 9.061, 19.842], [1.823, 0.344, 17.992], [5.524, 6.095, 14.626], [9.254, 2.24, 12.805], [10.009, 3.622, 13.86], [2.486, 4.305, 12.188], [8.104, 9.018, 17.936], [3.235, 3.227, 16.264], [1.328, 3.397, 14.303], [6.022, 0.884, 12.518], [1.755, 9.526, 16.049], [2.682, 8.928, 19.81], [0.024, 4.738, 10.487], [2.925, 10.147, 11.512], [6.995, 1.907, 14.262], [7.558, 5.251, 15.891], [3.586, 5.614, 16.004], [4.608, 8.441, 18.446]]}, "structure_after_r2SCAN": {"cell_angstrom": [10.5, 10.5, 29.0], "elements": "Si Si Si O O O O O Si O O O O O O O O O Si O Si O O O Si O O O O O Si O Si O O Si Si O Si Si Si O O O Si O O O Si O O Si O Si Si O O O O O O O O Si O O O Si Si O Si Si Hf O O Hf Hf O Hf O O O O O O Hf O Hf O Hf Hf O O Hf Hf O O O O Hf O O Hf O O O O Hf Hf Hf O Hf O O O O O Hf O O O O O Hf O Hf Hf O Hf O O O Hf O Hf O O O O O Hf O O O La O O O O O Ga La O O O O La O Ga O La La La O", "tags": "10100011001001011011010010101011010110001111011001101101000110010101100012212221222112122222121212221112112111221111212111212122111122222121112111111111111111111111", "positions_angstrom": [[5.083, 6.519, 10.816], [5.356, 6.507, 5.765], [5.595, 1.457, 9.1], [4.18, 5.397, 5.604], [1.628, 4.806, 5.532], [1.114, 8.47, 7.699], [4.586, 1.86, 10.336], [2.526, 2.084, 11.926], [8.049, 5.33, 5.977], [6.78, 2.412, 8.43], [0.428, -0.044, 12.37], [6.089, 2.103, 5.913], [2.906, 4.525, 7.828], [10.16, 1.286, 10.252], [0.042, 10.028, 5.9], [10.068, 5.248, 14.756], [6.235, 5.83, 11.708], [6.75, 5.894, 5.172], [2.929, 5.604, 9.041], [6.913, 8.74, 11.62], [1.043, 8.726, 6.107], [5.455, 7.662, 9.737], [2.514, 9.02, 5.548], [9.442, 9.755, 8.233], [0.84, 1.829, 9.289], [4.476, 9.098, 7.451], [1.686, 8.215, 12.57], [7.927, 3.803, 6.485], [5.861, 5.717, 17.493], [8.487, 1.21, 6.682], [2.547, 2.412, 15.258], [2.237, 1.051, 9.493], [0.017, 8.71, 8.857], [2.449, 6.186, 13.817], [3.513, 2.834, 5.891], [1.499, 9.534, 11.57], [9.827, 1.03, 11.788], [0.571, 7.324, 5.446], [4.574, 1.642, 6.264], [4.758, 7.742, 8.285], [3.174, 1.163, 10.82], [0.808, 9.084, 10.204], [6.4, 0.228, 9.83], [8.314, 0.471, 11.778], [0.358, 5.767, 5.885], [1.078, 3.342, 9.729], [4.03, 7.15, 11.888], [5.62, 6.753, 7.348], [9.351, 6.058, 8.411], [1.715, 5.751, 10.085], [9.106, 4.956, 9.55], [4.083, 9.208, 5.87], [4.238, 5.293, 10.073], [3.095, 7.512, 13.144], [9.804, 0.37, 7.104], [9.66, 7.411, 9.218], [4.896, 7.964, 5.146], [0.142, 5.61, 7.506], [4.504, 1.344, 7.869], [10.794, 4.953, 12.292], [7.396, 4.124, 13.443], [0.369, 1.413, 7.809], [4.37, 0.25, 5.446], [6.076, 4.978, 13.116], [9.456, 5.36, 5.15], [3.881, 8.344, 14.254], [3.315, 7.041, 8.451], [3.872, 7.513, 18.612], [6.836, 10.309, 11.374], [8.207, 6.273, 7.297], [3.06, 4.377, 6.205], [7.349, 2.369, 6.894], [8.836, 10.057, 19.313], [10.72, 4.978, 23.492], [7.223, 7.785, 23.547], [8.99, 4.993, 19.292], [1.973, 8.936, 23.116], [10.722, 10.228, 23.493], [8.97, 3.686, 23.121], [4.708, 4.153, 13.224], [1.972, 7.466, 21.726], [1.97, 4.942, 21.534], [3.72, 4.979, 23.487], [7.038, 2.846, 16.262], [8.926, 7.716, 13.78], [3.722, 1.103, 22.017], [5.354, 0.691, 17.786], [8.974, 8.935, 23.12], [7.218, 2.536, 23.548], [7.221, 1.099, 22.022], [1.971, 3.686, 23.115], [8.969, 2.215, 21.734], [7.037, 0.876, 19.892], [3.722, 6.352, 22.017], [10.2, 1.876, 16.838], [5.48, 10.192, 21.535], [8.709, 1.104, 17.979], [3.722, 7.789, 23.543], [5.477, 4.943, 21.536], [5.472, 3.686, 23.118], [7.432, 3.689, 19.222], [7.855, 10.158, 14.823], [1.827, 10.163, 19.493], [8.972, 7.465, 21.731], [8.721, 6.043, 17.69], [1.648, 2.327, 16.655], [8.971, 4.939, 21.537], [7.256, 7.501, 17.977], [1.128, 3.564, 19.878], [6.872, 2.103, 18.07], [5.474, 7.467, 21.729], [10.719, 1.1, 22.02], [4.066, 6.251, 19.662], [7.421, 7.648, 15.968], [10.159, 3.476, 18.457], [7.235, 6.201, 19.846], [8.971, 10.19, 21.538], [9.157, 8.924, 15.652], [7.221, 4.976, 23.494], [10.654, 9.217, 19.464], [0.506, 7.964, 15.261], [3.104, 7.17, 17.244], [1.97, 10.192, 21.533], [10.612, 6.786, 13.699], [10.725, 7.788, 23.543], [5.391, 9.996, 19.427], [5.475, 8.936, 23.118], [1.969, 2.215, 21.726], [3.573, 1.988, 17.896], [11.082, 1.386, 19.892], [2.65, 3.512, 18.842], [2.888, 0.939, 14.788], [7.223, 6.35, 22.021], [5.472, 2.217, 21.728], [10.721, 6.351, 22.019], [7.222, 10.226, 23.496], [3.723, 10.229, 23.486], [9.515, 2.789, 15.295], [3.72, 2.538, 23.541], [5.116, 3.135, 18.569], [5.667, 4.886, 19.312], [3.711, 0.932, 19.896], [10.722, 2.538, 23.545], [10.796, 5.523, 19.959], [6.446, 8.487, 13.791], [10.471, 0.026, 16.086], [7.194, 8.908, 19.568], [2.532, 0.179, 17.712], [5.932, 6.048, 14.371], [9.722, 2.314, 12.75], [10.463, 3.64, 13.835], [2.762, 4.239, 12.031], [8.774, 8.88, 17.656], [3.846, 3.111, 16.033], [1.811, 3.445, 14.248], [5.976, 0.429, 12.616], [2.217, 9.492, 15.741], [3.391, 8.771, 19.558], [0.145, 4.734, 10.443], [3.013, 10.102, 11.384], [7.383, 1.757, 13.974], [7.908, 5.06, 15.688], [4.013, 5.511, 15.741], [5.288, 8.262, 18.175]]}, "run_times": ["melt and quench of 2 cells with the learned potential PET-MAD, 64 runs (164 atoms): 2,234 to 7,259 s each on 4 vCPUs (AMD EPYC, Intel Xeon).", "r²SCAN relaxation, 128 runs (164 atoms): 120 to 1,363 s each on 16 vCPUs (AMD EPYC, Intel Xeon).", "HSE06 single point, 4 runs (164 atoms): 431 to 812 s each on 16 vCPUs (AMD EPYC, Intel Xeon)."]}